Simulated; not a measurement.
{"formula": "Sr2SeBr2", "space_group": "R-3m", "property": "orbital make-up of the electronic states", "method": {"name": "r²SCAN+rVV10, with Löwdin's projections of the states", "program": "our DFT code", "known_error": "In our tests on 61 crystals, our DFT code and VASP agreed within 0.05 eV on a centre and 1 point on a share nine times in ten, but another choice of orbitals often changes a share by 10 to 60% of itself, and typically moves a centre by 0.1 eV, or by 0.3 for an early metal's d and 0.7 for a metal's p."}, "notes": ["Our DFT code projects the states on free atoms' orbitals, made orthogonal by Löwdin's method, and our own script averages over energy, so counts and shares are approximate.", "A shell's centre is the mean energy of the middle 80% of its filled states, over all its element's atoms, and its marks are the means around their 10% and 90% points. Its count includes its share of the bonds, so a formally empty shell has one too.", "Energies are from the valence-band top, and states are counted down to −17 eV. A shell may have gaps between its marks, so its centre is a mean and needn't be a level. Weight in a distant band can pull a mark far out, and the centre too.", "The shares of the highest filled and the lowest empty state are means over any states that are degenerate with them. Those within 0.3 eV can differ, since a flatter band nearby can outweigh that state.", "The rest of the states lies in shells that aren't named, such as most elements' outer s, or in no orbital, as between the atoms. Most metals' empty p shells aren't projected on, so their neighbours' counts and shares take in part of that weight.", "The empty d shell of Sr is projected on for the shares, and not for the counts.", "The d shell of Sr is wide enough to take in part of the neighbours' states, so its weight in the filled states can be too high.", "These states are calculated without spin–orbit coupling, which would split Br 4p and Se 4p.", "The remaining notes are on the crystal's structure and ground state.", "The gap in r²SCAN+rVV10 is typically 20 to 30% too narrow, by our tests."], "structure": {"cell": {"a": 4.47, "c": 29.426}, "sites": [["Sr", "6c", 0, 0, 0.3942], ["Se", "3a", 0, 0, 0], ["Br", "6c", 0, 0, 0.2183]], "relaxed_in": "r²SCAN+rVV10", "starting_structure": "a calculated one from the Alexandria database"}, "values": {"filled_shells": {"Se 4p": {"electrons_per_atom": 5.5, "centre_eV": -0.66, "lower_mark_eV": -1.8, "upper_mark_eV": -0.2}, "Br 4p": {"electrons_per_atom": 5.8, "centre_eV": -1.71, "lower_mark_eV": -2.3, "upper_mark_eV": -1.0}}, "shares_within_0.3_eV_of_the_valence_band_top_percent": {"Se 4p": 72, "Br 4p": 17, "Sr 4d": 9, "the rest": 2}, "shares_within_0.3_eV_of_the_conduction_band_bottom_percent": {"Sr 4d": 88, "Br 4p": 6, "Se 4p": 1, "the rest": 6}, "shares_of_the_highest_filled_state_percent": {"Se 4p": 78, "Br 4p": 14, "Sr 4d": 8, "the rest": 1}, "shares_of_the_lowest_empty_state_percent": {"Sr 4d": 90, "Br 4p": 5, "the rest": 5}}, "ground_state": {"method": "r²SCAN+rVV10", "program": "our DFT code", "energy_above_hull_meV_per_atom": 41, "magnetic_order": "none"}, "run_times": {"this_property": ["Our DFT code, r²SCAN+rVV10 single point with density of states, 2 runs (5 atoms, 7×7×7 k-mesh, 15×15×15 k-mesh for the density of states): 16 to 23 s each on 16 vCPUs (Intel Xeon).", "Of these, the runs added for the analysis of the shells (methods run: r²SCAN+rVV10) used 6.1 vCPU-minutes.", "Of these, the runs added for the analysis of the band edges (methods run: r²SCAN+rVV10) used 4.3 vCPU-minutes.", "A calculation may also rest on runs that weren't added for it."]}}